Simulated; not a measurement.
{"formula": "Cu2InGaTe4", "space_group": "I-4", "property": "lattice thermal conductivity", "of": {"temperature_K": 600}, "method": {"name": "the phonons' Boltzmann equation with three-phonon, four-phonon and isotope scattering, and wave-like tunnelling between branches, on forces from r²SCAN+rVV10", "program": "The DFT code, phono3py 4.13 and FourPhonon 1.3, with our own scripts for the force constants", "known_error": "In our tests near 300 K, some in PBEsol, crystals that were too anharmonic for this method or had imaginary modes came out at 0.3 to 4 times the measured value."}, "notes": ["In and Ga are ordered here on sites with like surroundings, over which a real sample may mix them at random. The conductivity is the ordered model's. Scattering by disorder is left out, so the disordered alloy's may be several times lower, above all where it mixes unlike masses.", "An element's sites are numbered in the order in which the structure lists them.", "Wavevectors q are in the reciprocal axes of the conventional cell.", "The values leave out spin–orbit coupling.", "The remaining notes are on the crystal's structure and ground state.", "r²SCAN+rVV10 puts Cu's and Ag's filled d levels too high, so such a compound's gap is typically 0.6 to 1.1 eV too narrow, and can close.", "With spin–orbit coupling a gap in r²SCAN+rVV10 is usually too narrow, so it needn't be nearer the real one than the gap without."], "caution": "Some of these results are doubtful; see the notes after them.", "structure": {"cell": {"a": 6.096, "c": 12.202}, "sites": [["Cu", "2a", 0, 0, 0], ["Cu", "2c", 0, 0.5, 0.25], ["In", "2b", 0, 0, 0.5], ["Ga", "2d", 0, 0.5, 0.75], ["Te", "8g", 0.2273, 0.2377, 0.1299]], "relaxed_in": "r²SCAN+rVV10", "starting_structure": "a calculated one from the Materials Project"}, "values": {"conductivity_W_per_m_K": null}, "ground_state": {"method": "r²SCAN+rVV10", "program": "dft", "energy_above_hull_meV_per_atom": 4, "magnetic_order": "none"}, "notes_on_the_results": {"notes": ["The conductivity isn't settled, since in displacements as large as thermal motion's at 600 K the cubic forces are 30.4% of the harmonic ones, and we trust force constants of the lattice at rest only up to 30%. Its phonons' widths are on average 3.4% of their frequencies. The fitted force constants give no imaginary phonon.", "The solution itself came to 3.74 W/(m K), as a mean over directions. That and the figures below may be far off, and count as no values. In our tests, crystals that were too anharmonic mostly came out at 0.4 to 0.9 times their measured conductivities, but CuI at 4 times. The force constants were fitted to the forces in 178 randomly displaced supercells, with Born charges found by perturbation theory with r²SCAN.", "By direction, the solution came to 3.81 W/(m K) in the plane of a and b, and 3.59 along c.", "The heat capacity is 1.45 MJ/(m³ K). In displacements as large as classical thermal motion's, the cubic forces are 30% of the harmonic ones. The strongest bonds set that figure, which says little of a loosely held atom. Over all the modes, most of which carry little heat, the phonons' widths are on average 3.4% of their frequencies, and would be 1.6% without four-phonon scattering. Four-phonon collisions make 26% of the scattering of those that carry the heat.", "Half of the heat is carried by phonons below 30 cm⁻¹, and nine tenths below 71, in a spectrum that reaches 207. Half is carried by free paths of over 67 nm, in modes that hold 0.90% of the heat capacity. Half is carried by phonons that are faster than 1.9 km/s, and half by those that live longer than 34 ps. These medians follow whichever modes still carry the heat, so more scattering can raise them.", "By frequency, 27% of the heat is carried below 20 cm⁻¹, and from there, in steps of 10 cm⁻¹, the shares are 22, 19, 12, 5, 5, 3 and 3%, with 5% above 90. By branch, counted from the lowest at each wavevector, the first 6 carry 30, 27, 22, 2, 2 and 3%, and the other 18 together 14%.", "These are the 8 modes with the largest shares of the heat on this mesh of 1,210 wavevectors, each with its number of equivalent wavevectors, its frequency, speed and lifetime, and their joint share: branch 3 at q = (1/11, 0, 0), ×4, 18 cm⁻¹, 3.5 km/s, 120 ps, 4.4%; branch 3 at q = (1/11, 0, 1/5), ×8, 28 cm⁻¹, 3.7 km/s, 54 ps, 4.0%; branch 1 at q = (1/11, 0, 1/5), ×8, 11 cm⁻¹, 1.5 km/s, 220 ps, 2.8%; branch 2 at q = (1/11, 0, 0), ×4, 11 cm⁻¹, 2.2 km/s, 180 ps, 2.6%; branch 2 at q = (1/11, 0, 1/5), ×8, 17 cm⁻¹, 2.2 km/s, 92 ps, 2.6%; branch 1 at q = (1/11, 0, 0), ×4, 11 cm⁻¹, 2.2 km/s, 180 ps, 2.5%; branch 3 at q = (0, 0, 1/5), ×2, 19 cm⁻¹, 3.5 km/s, 110 ps, 2.4%; branch 3 at q = (1/11, 1/11, 1/5), ×8, 36 cm⁻¹, 3.9 km/s, 31 ps, 2.2%. The modes nearest Γ also stand for the longer waves that the mesh misses, so their shares, and those of the lowest frequencies, depend on the mesh. The four-phonon rates are sampled at random, so the lifetime and share of a mode that is scattered mostly that way can be far off.", "It would be 39% higher without four-phonon scattering, 1% higher with one isotope of each element, and 1% lower by relaxation times, which treat every collision as resisting the flow. Tunnelling between modes gives 4% of it, or 0.14 W/(m K), which is left out of the shares of the heat above. Our own correction for the longest sound waves, which phono3py's mesh samples poorly, gives 12% of the conductivity. In grains of 100 nm, whose walls scatter every phonon, it is 2.17 W/(m K), or 58% as much. Of the heat in those grains, tunnelling aside, half is carried below 40 cm⁻¹ and nine tenths below 86, and the lowest three branches carry 66%. With the bulk crystal's tunnelling, the conductivity within such a grain is 2.25 W/(m K) along a, 2.25 along b and 2.00 along c. Tunnelling isn't calculated again for the mean values without four-phonon scattering, with one isotope of each element and in grains, but is held at 0.14 W/(m K).", "By the fitted force constants, the lowest optical mode at Γ is 52 cm⁻¹, moving the atoms mostly perpendicular to c, with 52% of its kinetic energy on Te, 23% on Cu (16% on Cu2) and 19% on In; and the lowest mode of the waves that double the cell, at q = (1/2, 1/2, 0), is 37 cm⁻¹, moving the atoms mostly perpendicular to c, with 55% of its kinetic energy on Te, 27% on In and 16% on Cu (13% on Cu1). Under 40 cm⁻¹ the fit can be off by tens of cm⁻¹, and can hide a weak instability.", "A separate calculation of its harmonic spectrum, by frozen waves, found no imaginary mode at its own wavevectors."]}, "run_times": {"this_property": ["Drawing of randomly displaced supercells: 1 s on 4 vCPUs (AMD EPYC).", "r²SCAN+rVV10 single point, 162 runs: from 8 s (24 atoms, 12 k-points) to 32 s (40 atoms, 12 k-points) on 16 vCPUs, summing to 43 min.", "r²SCAN+rVV10 single point, 20 runs (24 atoms, 9 k-points): 26 to 31 s each on 4 vCPUs (AMD EPYC), summing to 9.6 min.", "r²SCAN DFPT permittivity and Born charges with their ground state (8 atoms, 200 k-points, further k-points of its own for the field's response): 10 s on one H100 GPU.", "phono3py and FourPhonon, phonon Boltzmann transport with three-phonon scattering and randomly sampled four-phonon processes, after a fit of force constants to given forces (8 atoms, 1,210 three-phonon q-points): 4.6 min on 16 vCPUs (AMD EPYC).", "Together these used 13 vCPU-hours and 10 s of an H100."]}}